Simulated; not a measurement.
{"formula": "Ba3LuIr2O9", "space_group": "P6_3/mmc", "property": "band gap", "method": {"name": "HSE06, without phonons or spin–orbit coupling", "program": "dft", "known_error": "In our tests HSE06 and r²SCAN disagreed on which magnets are half-metals, as on Co₂MnSi and Co₂FeSi, and we have no test of one spin's gap against measurement."}, "notes": ["HSE06 exaggerates a metal's splitting of the spins, and can make a half-metal of one that really has no such gap, or no moments.", "The calculation keeps the crystal's symmetry, so it could miss a gap that needs orbitals or charges to order, or atoms to pair.", "Spin–orbit coupling, which is left out, can open a gap in a partly filled 4d or 5d shell.", "An atomic sphere holds only a third to three quarters of a 4d or 5d ion's spin.", "The remaining notes are on the crystal's structure and ground state.", "Without a U, r²SCAN can turn an insulating oxide or halide with moments into a metal.", "r²SCAN can give a metal moments that are too large, or that the real one lacks, and can choose the wrong order."], "caution": "The crystal's structure or ground state is in some doubt; see the notes after the results.", "structure": {"cell": {"a": 5.854, "c": 14.438}, "sites": [["Ba", "2b", 0, 0, 0.25], ["Ba", "4f", "1/3", "2/3", 0.0909], ["Lu", "2a", 0, 0, 0], ["Ir", "4f", "1/3", "2/3", 0.664], ["O", "6h", 0.5084, 0.0168, 0.25], ["O", "12k", 0.1751, 0.3502, 0.5858]], "relaxed_in": "r²SCAN", "starting_structure": "a calculated one from the Materials Project"}, "values": {"band_gap_eV": 0.0, "gap_of_one_spin_eV": 1.26, "sizes_of_the_largest_moments_within_atomic_spheres_μB": {"Ir": 0.19}}, "ground_state": {"method": "r²SCAN", "program": "dft", "energy_above_hull_meV_per_atom": 0, "band_gap_eV": 0.0, "band_gap_with_spin_orbit_eV": 0.0, "magnetic_order": "ferromagnetic", "kind_of_order_is_decided_in_this_method": false}, "notes_on_the_results": {"notes": ["It is a half-metal in HSE06: the majority spin has a gap of 1.26 eV, with the Fermi level about 0.4 eV above the gap's lower edge.", "In r²SCAN it isn't a half-metal.", "The remaining notes are on the crystal's structure and ground state.", "The magnetic order is undecided, since the lowest states are too close to rank with confidence.", "Spin–orbit coupling takes the ground state's density of states at the Fermi level from 0.28 to 0.38 per eV per atom."]}, "run_times": {"this_property": ["HSE06 single point with band energies (30 atoms, 50 k-points, bands at 9 k-points, spin-polarised): 2.1 min on 32 vCPUs (AMD EPYC).", "PBEsol+U single point (30 atoms, 9 k-points, spin-polarised): 19 s on 4 vCPUs (AMD EPYC).", "HSE06 single point (30 atoms, 50 k-points, spin-polarised): 74 s on 16 vCPUs (AMD EPYC).", "Together these used 89 vCPU-minutes."]}}